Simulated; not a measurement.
{"formula": "GaNbO4", "space_group": "Pnc2", "property": "Seebeck coefficient against doping and temperature", "of": {"carriers": "holes"}, "method": {"name": "Boltzmann equation at a constant relaxation time, on r²SCAN's bands with spin–orbit coupling", "program": "The DFT code and BoltzTraP2 26.3.1", "known_error": "In our only tests with gaps over 1 eV in r²SCAN, on three oxides and TiCoSb, whose gaps reach 2.2 eV, it fell short of all 14 measured coefficients, typically by a third."}, "notes": ["BoltzTraP2 interpolated the bands from 260 k-points that symmetry leaves distinct, and misses further points near the edges by about 1 meV.", "Each mass is that of one parabolic band with as many holes and the same conductivity or Seebeck coefficient.", "The values without an axis are for grains of all orientations side by side.", "While one sign of carrier conducts, the coefficient depends on how the relaxation time changes with energy, and not on its length. The second set of values has scattering in proportion to the density of states, which in doped crystals missed measurements by more, nearly always falling short, and sometimes had the wrong sign.", "Doping only moves the Fermi level in the static crystal's bands, which is crude at 10²¹ per cm³. Phonon drag and polarons are left out, and whether the crystal can be so doped or so heated isn't calculated.", "The remaining notes are on the crystal's structure and ground state.", "In a wide-gap oxide of Ti, V, Nb, Ta, Mo or W, the gap in r²SCAN is typically 0 to 15% below the measured edge of absorption, by our tests."], "caution": "Some of these results are doubtful; see the notes after them.", "structure": {"cell": {"a": 4.913, "b": 4.657, "c": 5.58}, "sites": [["Ga", "2a", 0, 0, 0], ["Nb", "2b", 0.5, 0, 0.3658], ["O", "4c", 0.1809, 0.2295, 0.2783], ["O", "4c", 0.3248, 0.7241, 0.5569]], "relaxed_in": "r²SCAN", "starting_structure": "a calculated one from the Alexandria database"}, "values": {"net_doping_per_cm3": [1e+18, 1e+19, 1e+20, 1e+21], "seebeck_coefficient_microvolt_per_K": {"300 K": [689, 490, 292, 101], "600 K": [750, 551, 353, 158], "900 K": [792, 594, 396, 202]}, "seebeck_coefficient_with_scattering_by_density_of_states_microvolt_per_K": {"300 K": [674, 476, 278, 85], "600 K": [724, 526, 327, 126], "900 K": [754, 556, 358, 158]}, "seebeck_coefficient_by_axis_microvolt_per_K": {"a": {"300 K": [704, 506, 308, 119], "600 K": [776, 577, 379, 185], "900 K": [823, 624, 426, 232]}, "b": {"300 K": [726, 528, 328, 127], "600 K": [786, 588, 389, 192], "900 K": [834, 636, 437, 242]}, "c": {"300 K": [682, 484, 285, 92], "600 K": [738, 540, 341, 144], "900 K": [775, 577, 378, 182]}}, "conductivity_over_relaxation_time_1e18_per_ohm_m_s": {"300 K": [0.012, 0.12, 1.2, 12], "600 K": [0.011, 0.11, 1.1, 10], "900 K": [0.0093, 0.092, 0.92, 8.5]}, "conductivity_over_relaxation_time_by_axis_1e18_per_ohm_m_s": {"a": {"300 K": [0.0055, 0.055, 0.55, 6.0], "600 K": [0.0058, 0.058, 0.58, 6.0], "900 K": [0.0056, 0.056, 0.56, 5.5]}, "b": {"300 K": [0.003, 0.03, 0.31, 3.8], "600 K": [0.0036, 0.036, 0.36, 3.8], "900 K": [0.0036, 0.036, 0.36, 3.6]}, "c": {"300 K": [0.028, 0.28, 2.8, 25], "600 K": [0.024, 0.24, 2.3, 21], "900 K": [0.019, 0.19, 1.8, 16]}}, "fermi_level_below_the_valence_band_top_eV": {"300 K": [-0.15, -0.09, -0.03, 0.06], "600 K": [-0.35, -0.23, -0.11, 0.04], "900 K": [-0.56, -0.38, -0.2, -0.01]}, "conductivity_mass_in_electron_masses": {"300 K": [2.3, 2.3, 2.3, 2.4], "600 K": [2.6, 2.6, 2.6, 2.7], "900 K": [3.0, 3.0, 3.1, 3.3]}, "seebeck_mass_in_electron_masses": {"300 K": [4.5, 4.5, 4.4, 3.6], "600 K": [3.6, 3.6, 3.6, 3.3], "900 K": [3.4, 3.4, 3.4, 3.2]}, "highest_power_factor_over_relaxation_time_1e10_W_per_m_K2_s": {"300 K": 15, "600 K": 26, "900 K": 35}, "doping_at_that_power_factor_per_cm3": {"300 K": 4e+20, "600 K": 8e+20, "900 K": 1e+21}, "seebeck_coefficient_at_that_power_factor_microvolt_per_K": {"300 K": 171, "600 K": 177, "900 K": 202}, "gap_of_these_bands_eV": 3.56}, "ground_state": {"method": "r²SCAN", "program": "dft", "energy_above_hull_meV_per_atom": 22, "magnetic_order": "none"}, "notes_on_the_results": {"notes": ["The bands have a gap of 3.56 eV, against a gap of 3.60 eV without spin–orbit coupling.", "Within 0.3 eV of their top, the valence bands have maxima at Γ (one valley), at the zone-boundary point k = (0, 0.5, 0) (one valley, in one spin–orbit branch, 0.25 eV lower) and at the zone-boundary point k = (0.5, 0.5, 0) (one valley, in one spin–orbit branch, 0.29 eV lower). Here k is in the reciprocal axes of the conventional cell. Valleys with a barrier of under 15 meV between them count as one. Where the coupling parts the spins, a valley that is named for a point may lie beside it.", "The highest power factor is sought among the dopings of 10¹⁷ to 10²¹ per cm³ that give the coefficient the carriers' own sign, and leave the Fermi level within 0.5 eV of the gap. At 900 K it is still rising at one of those limits.", "The remaining notes are on the crystal's structure and ground state.", "The crystal lies 22 meV per atom above another structure of this formula, one from the Materials Project in space group C2/m."]}, "run_times": {"this_property": ["r²SCAN+SOC single point with band energies, 2 runs (12 atoms, 72 k-points): 14 s (bands at 63 k-points) and 36 s (bands at 237 k-points) on 16 vCPUs (AMD EPYC).", "BoltzTraP2, band interpolation and Boltzmann transport (12 atoms, 26 bands, 260 irreducible k-points): 9 s on 4 vCPUs (Intel Xeon).", "BoltzTraP2, band interpolation and search for valleys (12 atoms, 26 bands, 260 irreducible k-points): 3 s on 4 vCPUs (Intel Xeon).", "Together these used 14 vCPU-minutes."]}}